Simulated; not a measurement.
{"formula": "RhZnGe", "space_group": "I4/mmm", "property": "relaxed structure and formation energy", "method": {"name": "r²SCAN", "program": "dft", "known_error": "On alloys and other crystals with few anions or none in our tests, it missed measured formation enthalpies by 0.05 eV per atom and volumes by 1.5% on average. Its competing phases and elements may have used any of our builds. Put on one zero, their energies agreed within 0.13 meV per atom in nine of ten, but about one magnetic run in fifty ended in another state."}, "notes": ["A learned potential took the relaxation's first steps, and DFT finished it. No distortion of lower symmetry was looked for, except any that an order of spins or orbitals brings, so the crystal may be unstable against one.", "The hull is built from a list of measured and predicted phases of these elements, in the same method. Most of those were relaxed by a learned potential and then loosely by DFT, which in a few left the potential's cell as it was.", "In our tests the cohesive energies of 22 transition metals missed by 0.4 eV per atom on average, and a compound carries its elements' errors in proportion.", "The states at the Fermi level are averaged over about 0.1 eV.", "The formation energy is relative to fcc Rh, hcp Zn and diamond Ge.", "Our list of phases has no other structure of this formula, so none was compared."], "caution": "Some of these results are doubtful; see the notes after them.", "values": {"formation_energy_eV_per_atom": -0.337, "energy_above_hull_meV_per_atom": 83, "cohesive_energy_eV_per_atom": 3.93, "band_gap_eV": 0.0, "states_at_fermi_level_per_eV_per_atom": 0.4, "unenhanced_sommerfeld_coefficient_mJ_per_K2_per_mol_of_atoms": 0.95, "density_g_per_cm3": 8.94, "volume_Å3_per_atom": 14.92, "magnetic_order": "antiferromagnetic", "kind_of_order_is_decided_in_this_method": false, "net_moment_μB_per_formula_unit": 0.0, "dimensions_of_bonding": 3, "is_polar": false, "nearest_neighbours_Å": {"Ge–Ge": 2.45, "Rh–Ge": 2.51, "Zn–Zn": 2.63}, "neighbours": {"Rh": "4 Ge at 2.51 Å, 4 Zn at 2.68 Å and 4 Rh at 2.99 Å", "Zn": "8 Zn (4 at 2.63 and 4 at 2.99 Å), 4 Rh at 2.68 Å and 1 Ge at 3.01 Å", "Ge": "1 Ge at 2.45 Å, 4 Rh at 2.51 Å and 1 Zn at 3.01 Å [4 more Ge at 2.99 Å]"}, "lowest_mixture_of_other_formulas": [{"formula": "RhGe", "space_group": "Pnma", "share_of_atoms": 0.444, "formation_energy_eV_per_atom": -0.558, "structure_is_from": "the Materials Project"}, {"formula": "RhZn3", "space_group": "I4/mmm", "share_of_atoms": 0.444, "formation_energy_eV_per_atom": -0.386, "structure_is_from": "Alexandria"}, {"formula": "Ge", "share_of_atoms": 0.111}], "energy_above_that_mixture_meV_per_atom": 83}, "structure": {"cell": {"a": 2.989, "c": 20.048}, "sites": [["Rh", "4e", 0, 0, 0.1288], ["Zn", "4e", 0, 0, 0.2889], ["Ge", "4e", 0, 0, 0.4389]], "relaxed_in": "r²SCAN", "before_relaxation": {"source": "a calculated one from the Alexandria database", "space_group": "I4/mmm", "cell": {"a": 3.014, "c": 20.432}, "sites": [["Rh", "4e", 0, 0, 0.1288], ["Zn", "4e", 0, 0, 0.2898], ["Ge", "4e", 0, 0, 0.4394]]}}, "notes_on_the_results": {"notes": ["The magnetic order is undecided, since the lowest states are too close to rank with confidence. Only some starts reach its moments, and DFT often gives such a metal moments that the real one lacks, so this one's may not be real."]}, "run_times": {"relaxation_and_ground_state": ["The learned potential PET-MAD, first guess at the structure, which DFT may not use (6 atoms): 16 s on 4 vCPUs (Intel Xeon).", "r²SCAN single point, 12 runs: from 5 s (6 atoms, 392 k-points, light settings) to 31 s (12 atoms, 200 k-points, spin-polarised, light settings) on 4 vCPUs (Intel Xeon), summing to 3.2 min.", "r²SCAN single point, 3 runs (12 atoms, spin-polarised): from 6 s (196 k-points, light settings) to 17 s (576 k-points) on 16 vCPUs (Intel Xeon), summing to 35 s.", "r²SCAN relaxation, 2 runs (6 atoms, 400 k-points, spin-polarised, 8 steps): 8 to 9 s each on 16 vCPUs.", "r²SCAN single point with band energies (12 atoms, 576 k-points, bands at 147 k-points, spin-polarised): 19 s on 16 vCPUs (Intel Xeon).", "Together these used 33 vCPU-minutes."]}}